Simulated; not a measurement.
{"title": "Diffusion of Li through C49 TiSi₂, by Si vacancies", "series": ["Guests in C49 TiSi₂, on the Si site", "Li in silicides, on a non-metal's site"], "method": "Plane-wave PAW DFT in our DFT code, in a neutral periodic cell of the ideal crystal, of fixed size, at 0 K, with no zero-point energy or spin–orbit coupling. The learned potential PET-OMat-S 1.0 proposed starting structures, and gives none of the values. r²SCAN relaxed them with quicker settings: a 2×2×2 k-mesh, a smearing of 0.2 eV, coarser grids, larger cores for a host's late metals, and plane waves that fade out around 390 eV. r²SCAN's energies are single points at those structures, on a 5×5×5 mesh (interpolated from a coarser one) with that cutoff at 390 eV and a search for lower electronic and magnetic states, and are extrapolated from a smearing of 0.1 eV to none. PBEsol, RPBE and optB86b-vdW gave single points on the coarse mesh, with spin only where r²SCAN has moments and with those structures stretched to each one's own lattice, and take r²SCAN's correction for the mesh.", "search": "The potential found 32 forms and tried 93 paths between them. r²SCAN then made 20 relaxations, screened the saddles that could matter by single points, and made 7 climbing-image elastic bands, from bent starts. No saddle's vibrations were calculated. The search allows one vacancy, within 4.8 Å of the guest, and at most one host atom on a wrong site, so it leaves out clusters of vacancies. This is diffusion through the perfect lattice, while in a real film grain boundaries are often much faster.", "definitions": "The migration barrier is the highest saddle of the lowest path found on which the guest can travel without end, over the defect's lowest form. The pair has to travel as a whole, so the vacancy must also get round the guest, or leave it and come back. A binding energy is positive where the two attract. The activation energies are the highest saddle over the lone guest on its site, with and without the cost of making the vacancy, and hold at low temperature while few guests are paired. But where a vacancy costs less than the binding energy, most guests on these sites are paired in equilibrium, so the one with equilibrium vacancies counts from the pair, and equals the migration barrier. Clusters aren't allowed for. A guest that prefers another sort of site has to pay that difference too. A removed host atom goes to a reservoir at either of two limits. Each is where the host meets that pure element (hexagonal close-packed Ti; diamond-cubic Si) or, if that comes first, where the other element's vacancies cost nothing. Each method has its own limits, which are named as in r²SCAN. These are outer bounds, which ignore antisites, the host's other compounds and any that the guest would form. A relaxation volume is by how much the defect would swell the crystal at a fixed shape (which the bulk modulus also assumes), and directions are on the conventional cell's three axes.", "known_errors": "Against measurements, the main method's activation energies with equilibrium vacancies, taken at a pure element's chemical potential or midway between the two and not at these records' narrower limits, were 51% off on average (2.25 eV, and at worst 101% too high, for Mo in MoSi₂) for 10 cases in TiC, ZrC, NbC, NiAl, MoSi₂, TiSi₂, CoSi₂ and TiN, and 9 were too high. That misses our mark for the values. The other functionals erred alike. The cell's size and the search's limits explain a part. The rest, which wasn't tested, is probably that real samples are off stoichiometry, and diffuse by clusters of defects or along boundaries. So diffusion in a real film may be many decades faster. The barrier wasn't checked apart from the other terms. In tests, a final mesh 1.6 times as dense moved 9 barriers by 0.01 eV on average (0.4% of their size, and 0.03 eV at most), and 21 vacancies' formation energies by 0.03 eV on average (1.4% of their size, and 0.13 eV at most). Cells of twice the size moved 14 barriers by 0.09 eV on average (3.0% of their size, and 0.39 eV at most), and 12 vacancies' formation energies by 0.07 eV on average (2.3% of their size, and 0.29 eV at most). VASP in our DFT code's place moved 7 barriers by 0.01 eV on average (0.3% of their size, and 0.02 eV at most), and 4 vacancies' formation energies by 0.01 eV on average (0.3% of their size, and 0.02 eV at most). The search can miss a lower path or form. Of 53 routes that a test searched again, twice as hard and with other potentials, 4 ended with a saddle or a resting form over 0.1 eV lower, and 2 with one that much higher, by up to 23% of the barrier. Binding energies are less sure in proportion. The denser mesh moved 7 of them by 0.03 eV on average (9% of their size, and 0.06 eV at most), and the larger cells moved 10 by 0.04 eV (10%, and 0.14 eV at most).", "host": {"name": "C49 TiSi₂", "structure": "ZrSi₂ type (C49)", "space_group": "Cmcm (63)", "r²SCAN lattice constants, Å": [3.527, 13.514, 3.565], "r²SCAN bulk modulus, GPa": 139, "supercell": "120 sites, at least 13.2 Å from their images", "formation energy, eV per atom": {"r²SCAN": -0.55, "PBEsol": -0.67, "RPBE": -0.52, "optB86b-vdW": -0.57}, "r²SCAN mean Bader charges, e": {"Ti": 1.25, "Si": -0.62}, "r²SCAN chemical potentials, in eV from the pure elements'": {"Ti-rich (where Si vacancies cost nothing)": {"Ti": -0.25, "Si": -0.71}, "Si-rich": {"Ti": -1.66, "Si": 0.0}}}, "values": {"migration barrier, eV": {"r²SCAN": 0.81, "PBEsol": 0.62, "RPBE": 0.69, "optB86b-vdW": 0.61}, "vacancy's formation energy, eV": {"against pure Si": {"r²SCAN": 0.71, "PBEsol": 1.14, "RPBE": 0.69, "optB86b-vdW": 0.88}, "Ti-rich (where Si vacancies cost nothing)": {"r²SCAN": 0.0, "PBEsol": 0.14, "RPBE": 0.0, "optB86b-vdW": 0.03}, "Si-rich": {"r²SCAN": 0.71, "PBEsol": 1.14, "RPBE": 0.69, "optB86b-vdW": 0.88}}, "activation energy with equilibrium vacancies, eV": {"Ti-rich (where Si vacancies cost nothing)": {"r²SCAN": 1.12, "PBEsol": 0.95, "RPBE": 0.9, "optB86b-vdW": 0.82}, "Si-rich": {"r²SCAN": 1.83, "PBEsol": 1.96, "RPBE": 1.59, "optB86b-vdW": 1.67}}, "binding energy of the lowest pair, eV": {"r²SCAN": -0.31, "PBEsol": -0.19, "RPBE": -0.21, "optB86b-vdW": -0.18}, "activation energy at a fixed concentration of vacancies, eV": {"r²SCAN": 1.12, "PBEsol": 0.81, "RPBE": 0.9, "optB86b-vdW": 0.79}, "the path's highest hop that moves the guest": {"in which": "the guest moves 1.76 Å", "its top over the lowest pair, eV": {"r²SCAN": 0.3, "PBEsol": 0.23, "RPBE": 0.28, "optB86b-vdW": 0.22}}, "directions": "That barrier is for travel along [1 0 0] or any equivalent. A vacancy that goes further than 4.8 Å from the guest wasn't tried, and might open more directions at that barrier.", "migration barrier within the (0 1 0) plane or any equivalent (an upper bound), eV": {"r²SCAN": 0.85, "PBEsol": 0.64, "RPBE": 0.71, "optB86b-vdW": 0.64}, "migration barrier in all three dimensions (an upper bound), eV": {"r²SCAN": 1.89, "PBEsol": 1.88, "RPBE": 1.76, "optB86b-vdW": 1.81}, "agreement": "r²SCAN, PBEsol, RPBE and optB86b-vdW put the migration barrier from 0.61 to 0.81 eV, a spread of 25% of r²SCAN's value."}, "rates": {"about": "Each is log₁₀ of a rate in s⁻¹, as ν exp(−E/kT) with that functional's energy. ν is 4.5 THz, the frequency in a sine-shaped well of the limiting hop's r²SCAN height, length and mass. That leaves out the entropy and the number of equivalent hops, which can add two or more decades, and an error of 0.1 eV is 0.75 decades at 400 °C.", "one pair's passages over the highest saddle": {"100 °C": {"r²SCAN": 1.7, "PBEsol": 4.2, "RPBE": 3.4, "optB86b-vdW": 4.4}, "400 °C": {"r²SCAN": 6.6, "PBEsol": 8.0, "RPBE": 7.5, "optB86b-vdW": 8.1}, "800 °C": {"r²SCAN": 8.8, "PBEsol": 9.7, "RPBE": 9.4, "optB86b-vdW": 9.8}}}, "the lowest form, in r²SCAN": {"form": "The guest is on a site of Si, 0.02 Å from its centre. Empty site: Si (4.7 Å from the guest).", "guest's nearest atoms' distances, Å": {"Si": [2.49, 2.49, 2.49, 2.5, 2.98, 2.98, 3.03, 3.06], "Ti": [2.73, 2.73, 2.73, 2.74]}, "guest's Bader charge, e": 0.82, "guest's Bader volume, Å³": 2.9, "guest's moment, μB": 0.0, "relaxation volume, Å³": -2.8, "atoms around the guest (x y z from it, Å)": "Si -1.75 0.04 1.76; Si 1.75 0.03 -1.76; Si 1.75 0.03 1.77; Si -1.77 0.08 -1.77; Ti 0.00 -2.00 -1.85; Ti -0.01 -2.00 1.86; Ti -1.81 2.05 0.03; Ti 1.83 2.04 -0.01; Si -1.71 -2.44 0.00; Si 1.71 -2.44 0.01; Si 0.01 2.47 1.76; Si -0.05 2.51 -1.75"}, "the highest saddle, in r²SCAN": {"on a hop in which": "an atom of Si moves 2.23 Å", "that atom's nearest atoms' distances, Å": {"Ti": [2.45, 2.47], "Li": [2.67], "Si": [2.68, 2.7, 2.7, 2.76, 2.77]}, "guest's nearest atoms' distances, Å": {"Si": [2.46, 2.49, 2.61, 2.67, 2.85, 2.91, 3.07, 3.17], "Ti": [2.7, 2.74, 2.78, 2.84]}, "guest's Bader charge, e": 0.83, "guest's Bader volume, Å³": 3.1, "guest's moment, μB": 0.0, "relaxation volume, Å³": -3.8, "atoms around the guest (x y z from it, Å)": "Si -1.62 0.07 -1.85; Si 1.79 0.06 1.74; Si 1.84 0.07 -1.85; Si -0.79 0.01 2.56; Ti 0.17 -2.08 1.71; Ti -1.71 2.13 -0.16; Ti 0.12 -1.97 -1.96; Ti 1.94 2.08 -0.11; Si -1.58 -2.36 -0.10; Si 0.09 2.38 1.66; Si 1.85 -2.44 -0.12; Si 0.12 2.55 -1.87; Si -3.31 0.05 -0.05"}, "path": {"about": "Energies here are r²SCAN's with the quicker settings, over form A, which is the lowest with the final ones. These hops can be repeated without end, and each round advances the guest by 1.76 Å along [1 0 0] on average.", "forms": {"A": {"energy, eV": 0.0, "form": "The guest is on a site of Si, 0.02 Å from its centre. Empty site: Si (4.7 Å from the guest)."}, "B": {"energy, eV": 0.24, "form": "The guest is on a site of Si, 0.02 Å from its centre. Empty site: Si (3.6 Å from the guest)."}, "C": {"energy, eV": 0.25, "form": "The guest is on a site of Si, 0.37 Å from its centre. Empty site: Si (2.1 Å from the guest)."}}, "hops": [{"from": "B", "to": "C", "in which": "an atom of Si moves 2.23 Å", "top, eV": 0.82}, {"from": "C", "to": "C", "in which": "the guest moves 1.76 Å", "top, eV": 0.3}, {"from": "C", "to": "B", "in which": "an atom of Si moves 2.23 Å", "top, eV": 0.82}]}, "run_times": ["r²SCAN relaxation of the perfect supercell, in our DFT code (120 atoms): 64 s on 16 vCPUs (AMD EPYC).", "r²SCAN single points at the full cutoff, on the fine mesh with a search for lower electronic states, and on the coarse mesh, in our DFT code, 10 runs (119 to 120 atoms): 25 to 40 s each on one H100.", "single points in PBEsol, RPBE, optB86b-vdW, in our DFT code, 4 runs (119 to 120 atoms): 9 to 36 s each on one H100.", "relaxations of a reference crystal or molecule in each functional, in our DFT code, 8 runs (2 to 8 atoms): 5 to 69 s each on 8 vCPUs (AMD EPYC).", "a search for forms and paths with the learned potential PET-OMat-S 1.0, which only proposes structures (119 atoms): 488 s on 8 vCPUs (Intel Xeon).", "a stretch of the search for the lowest path, which is many r²SCAN relaxations and elastic bands, in our DFT code (119 atoms): 138 s on one H100.", "a search for single sites' forms with the learned potential PET-OMat-S 1.0, which only proposes structures, 2 runs (119 to 120 atoms): 183 to 196 s each on 4 vCPUs (Intel Xeon).", "r²SCAN relaxations of one site, in our DFT code, 2 runs (119 to 120 atoms): 323 to 449 s each on 8 vCPUs (AMD EPYC, AMD EPYC 9755)."]}